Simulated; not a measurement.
{"formula": "CsAlS3", "space_group": "Cc", "property": "refractive index and optical absorption", "method": {"name": "r²SCAN+rVV10 by independent particles, moved to HSE06's gap, without excitons, local fields, phonons or spin–orbit coupling", "program": "dft", "known_error": "In our tests on 54 crystals with direct gaps over 1.2 eV, it missed the refractive index measured below the gap by 3% on average, while Abbe numbers were about a quarter too high, and absorption near the edge was often only half the measured."}, "notes": ["Local fields, which are strong in a molecule or a molecular ion, would lower the index most along its bonds, and can halve the birefringence.", "The onsets share the error of HSE06's gap. In our tests on 150 semiconductors to which it gave 1 to 4 eV, HSE06 missed the measured gap by 0.3 eV on average, and was up to about 1 eV too narrow in ionic ones.", "Coordinates of k are in the reciprocal axes of the conventional cell.", "The remaining notes are on the crystal's structure and ground state.", "The gap in r²SCAN+rVV10 is typically 20 to 30% too narrow, by our tests."], "structure": {"cell": {"a": 7.617, "b": 12.603, "c": 6.337, "beta": 109.69}, "sites": [["Cs", "4a", 0, 0.1644, 0], ["Al", "4a", 0.0463, 0.4806, 0.6166], ["S", "4a", 0.2164, 0.4251, 0.9582], ["S", "4a", 0.2917, 0.0772, 0.6167], ["S", "4a", 0.4395, 0.1655, 0.9058]], "relaxed_in": "r²SCAN+rVV10", "starting_structure": "a calculated one from the Alexandria database"}, "values": {"refractive_index_at_long_wavelengths": 1.95, "electronic_permittivity": 3.81, "refractive_index_at_589_nm": 2.0, "refractive_index_at_589_nm_by_polarisation": {"at 6° from a": 1.92, "along b": 1.97, "nearly perpendicular to the ab plane": 2.12}, "birefringence_at_long_wavelengths": 0.178, "birefringence_at_589_nm": 0.201, "abbe_number": 26, "onset_of_direct_absorption_at_1_per_μm_eV": 3.81, "onset_above_band_gap_eV": 0.16, "onset_of_direct_absorption_at_10_per_μm_eV": 5.59, "direct_absorption_at_589_nm_per_μm": 0, "efficiency_of_an_ideal_solar_cell_0.5_μm_thick_by_direct_absorption_percent": 0.2}, "ground_state": {"method": "r²SCAN+rVV10", "program": "dft", "energy_above_hull_meV_per_atom": 30, "magnetic_order": "none"}, "notes_on_the_results": {"notes": ["Every transition is moved up by 0.84 eV, which makes the least direct gap 3.76 eV, as in HSE06. The band gap in HSE06 is 3.64 eV, and without phonons nothing is absorbed between the two.", "The transition across r²SCAN+rVV10's least direct gap, at a point near k = (0.06, 0, 0.19), is weak: its Kane energy 2|p|²/m is 0.16 eV, as a mean over polarisations. The first transition at that point whose mean Kane energy is 1 eV or more lies 1.78 eV higher.", "Some polarisation reaches 1 per μm at 3.77 eV, and at 3.96 eV all of them do, a spread of 0.19 eV. The first polarisation lies at 19° from c and the last along b, 90° apart.", "Up to 11 eV, the mean ε₂, smoothed by 0.1 eV, has peaks of 0.68 at 4.7 eV and 11 at 8.0 eV.", "The remaining notes are on the crystal's structure and ground state.", "Another structure of this formula, one built by analogy with a form of CsGaS₃, in space group P2_1/c, lies 9 meV per atom below the crystal."]}, "run_times": {"this_property": ["HSE06 single point with band energies (10 atoms, 30 k-points, bands at 9 k-points): 14 s on 16 vCPUs (Intel Xeon).", "r²SCAN+rVV10 single point with independent-particle optics (10 atoms, 80 k-points, 81 bands, k·p interpolation between the k-points): 30 s on 4 vCPUs (AMD EPYC).", "r²SCAN+rVV10 single point with independent-particle optics (10 atoms, 80 k-points, 1 k-point for the optics, 22 empty bands): 21 s on 4 vCPUs (AMD EPYC).", "Together these used 7.1 vCPU-minutes."]}}